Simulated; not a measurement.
{"formula": "La4RuCl5", "space_group": "C2/m", "property": "relaxed structure and formation energy", "method": {"name": "r²SCAN+rVV10", "program": "dft"}, "notes": ["A learned potential took the relaxation's first steps, and DFT finished it. No distortion of lower symmetry was looked for, except any that an order of spins or orbitals brings, so the crystal may be unstable against one.", "The hull is built from a list of measured and predicted phases of these elements, in the same method. Most of those were relaxed by a learned potential and then loosely by DFT, which in a few left the potential's cell as it was.", "In our tests the cohesive energies of 22 transition metals missed by 0.4 eV per atom on average, and a compound carries its elements' errors in proportion.", "The states at the Fermi level are averaged over about 0.1 eV.", "A label such as La1 counts that element's sites, in the structure's order.", "The formation energy is relative to double hcp La, hcp Ru and Cl₂ molecules."], "caution": "Some of these results are doubtful; see the notes after them.", "values": {"formation_energy_eV_per_atom": -2.01, "energy_above_hull_meV_per_atom": 44, "cohesive_energy_eV_per_atom": 5.03, "band_gap_eV": 0.0, "states_at_fermi_level_per_eV_per_atom": 0.21, "unenhanced_sommerfeld_coefficient_mJ_per_K2_per_mol_of_atoms": 0.49, "density_g_per_cm3": 4.75, "volume_Å3_per_atom": 29.17, "magnetic_order": "none", "dimensions_of_bonding": 3, "is_polar": false, "nearest_neighbours_Å": {"La–Ru": 2.55, "La–Cl": 2.88}, "neighbours": {"La1": "1 Ru at 2.55 Å and 5 Cl (2 at 2.92, 2 at 2.97 and 1 at 3.16 Å)", "La2": "4 Cl (1 at 2.88, 1 at 3.01 and 2 at 3.12 Å) and 2 Ru at 3.05 Å [LaCl₄, with angles of 71, 87, 114 and 173°]", "Ru": "6 La (2 at 2.55 and 4 at 3.05 Å, the nearest two 180° apart) [octahedron, uneven bonds]", "Cl1": "4 La at 3.12 Å", "Cl2": "3 La (1 at 2.88 and 2 at 2.92 Å)", "Cl3": "4 La (2 at 2.97, 1 at 3.01 and 1 at 3.16 Å)"}, "shortest_distances_of_other_pairs_Å": {"La–La": 3.95}, "lowest_mixture_of_other_formulas": [{"formula": "La3RuCl3", "space_group": "Pnma", "share_of_atoms": 0.56, "formation_energy_eV_per_atom": -1.823, "structure_is_by_analogy": true}, {"formula": "La6RuCl11", "space_group": "C2/m", "share_of_atoms": 0.36, "formation_energy_eV_per_atom": -2.437, "structure_is_by_analogy": true}, {"formula": "LaCl", "space_group": "P6_3/mmc", "share_of_atoms": 0.08, "formation_energy_eV_per_atom": -1.954, "structure_is_by_analogy": true}], "energy_above_that_mixture_meV_per_atom": 44}, "structure": {"cell": {"a": 17.626, "b": 4.319, "c": 8.497, "beta": 115.6}, "sites": [["La", "4i", 0.1548, 0, 0.0616], ["La", "4i", 0.4628, 0, 0.7231], ["Ru", "2a", 0, 0, 0], ["Cl", "2c", 0, 0, 0.5], ["Cl", "4i", 0.292, 0, 0.6816], ["Cl", "4i", 0.3516, 0, 0.1829]], "relaxed_in": "r²SCAN+rVV10", "before_relaxation": {"source": "a calculated one from the Alexandria database", "space_group": "C2/m", "cell": {"a": 18.323, "b": 4.256, "c": 8.883, "beta": 107.89}, "sites": [["La", "4i", 0.1508, 0, 0.0941], ["La", "4i", 0.4974, 0, 0.7653], ["Ru", "2a", 0, 0, 0], ["Cl", "2c", 0, 0, 0.5], ["Cl", "4i", 0.33, 0, 0.6688], ["Cl", "4i", 0.3307, 0, 0.1309]]}}, "notes_on_the_results": {"notes": ["The crystal's relaxation moved far from the starting structure.", "Through its 5 Cl, La1 shares edges with 4 La, and corners with 5 La (La–Cl–La 84 to 177°). Through its 4 Cl, La2 shares an edge with 1 La, and corners with 9 La (La–Cl–La 84 to 180°). That count leaves out Ru.", "No lower state came from starting with parallel or opposed spins."], "on_the_method": {"known_error": "On compounds with a large volume per atom in our tests, it missed measured formation enthalpies by 0.06 eV per atom and volumes by 1.7% on average. Its competing phases and elements may have used any of our builds. Put on one zero, their energies agreed within 0.13 meV per atom in nine of ten, but about one magnetic run in fifty ended in another state."}}, "run_times": {"relaxation_and_ground_state": ["The learned potential PET-MAD, first guess at the structure, which DFT may not use (10 atoms): 20 s on 4 vCPUs (AMD EPYC).", "r²SCAN+rVV10 single point, 5 runs (10 atoms): from 15 s (120 k-points, light settings) to 27 s (36 k-points, spin-polarised) on 4 vCPUs (Intel Xeon), summing to 1.7 min.", "r²SCAN+rVV10 single point, 7 runs: from 9 s (10 atoms, 108 k-points, spin-polarised, light settings) to 46 s (20 atoms, 54 k-points, spin-polarised, light settings) on 16 vCPUs (Intel Xeon), summing to 2.9 min.", "r²SCAN+rVV10 relaxation, 3 runs (10 atoms, 135 k-points): from 12 s (2 steps) to 74 s (spin-polarised, 10 steps) on 16 vCPUs, summing to 2.4 min.", "r²SCAN+rVV10 single point with band energies (10 atoms, 160 k-points, bands at 239 k-points): 20 s on 16 vCPUs (Intel Xeon).", "Together these used 99 vCPU-minutes."]}}